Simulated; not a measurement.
{"series": "A free film of a compound in the phase monoclinic (P2₁/c) with (011) faces, 8 layers of cations thick, at its crystal's own lattice, with 5 × (H2O taken up) on each face of the cell", "what_changes": "the compound", "about": "These values are gathered from the members' own records, and the series may have further members that aren't given here. A pair of members is compared in the methods that have both. The methods disagree on it if two put it in opposite orders, each by more than any stated margin, and it's otherwise too close to tell if one is within that margin. Signs are counted likewise. A percentage is null where the mean size is within the margin. Agreement between methods doesn't show that they're right.", "quantities": [{"quantity": "the mean surface energy of its two faces, against free H2O at 0 K, in J/m²", "methods_and_checks": ["Single points, in VASP unless another code is named, on r²SCAN+rVV10 structures that the learned potential PET-MAD searched, at 0 K with static nuclei. One-shot HSE06 is HSE06's energy and levels on r²SCAN+rVV10's orbitals, without self-consistency. r²SCAN+rVV10's adsorption energies of water, with no vibrations, against 10 heats measured on oxides' powders: 39% off on average (our mark is 25%), and 10 are too large in size; the changes between them are 59% off (mark 50%), and 26 of 33 go the right way. This missed our marks. r²SCAN+rVV10's adsorption energies of water and ammonia, with no vibrations, against 6 from thermal desorption off single faces of TiO2 and MgO: 24% off on average (our mark is 25%), and 5 are too large in size; the changes between them are 40% off (mark 50%), and 6 of 6 go the right way. This met our marks. r²SCAN+rVV10's surface energies with water, against 7 measured on powders: 62% off on average (our mark is 25%), and 0 are too large in size; the changes between them are 92% off (mark 50%), and 13 of 17 go the right way. This missed our marks. A search with twice the effort, from another seed, found a lower form, by over 0.02 J/m², in 3 of 34 films with an ending or moved ions that keep their phase. The largest gain was 0.09 J/m², or 8% of their mean surface energy. The records give the forms so found, but a film with no such start may have missed as much."], "members": [{"member": "HfO2", "note": "Some of its molecules are on no cation, and its levels depend on how those are turned, so they aren't compared.", "r²SCAN+rVV10": -0.845, "r²SCAN": -0.805, "PBEsol": -0.901, "LDA": -1.452, "one-shot HSE06": -0.604}, {"member": "ZrO2", "note": "Some of its molecules are on no cation, and its levels depend on how those are turned, so they aren't compared.", "r²SCAN+rVV10": -0.847, "r²SCAN": -0.79, "PBEsol": -0.892, "LDA": -1.471, "one-shot HSE06": -0.579}, {"member": "Hf0.5Zr0.5O2", "note": "Some of its molecules are on no cation, and its levels depend on how those are turned, so they aren't compared.", "r²SCAN+rVV10": -0.844, "r²SCAN": -0.796, "PBEsol": -0.897, "LDA": -1.463, "one-shot HSE06": -0.59}], "agreement": {"margin": 0.02, "all methods": {"on_each_member's_sign": {"agree": 3, "disagree": 0}, "on_each_pair's_order": {"agree": 0, "disagree": 0, "too_close_to_tell": 3}}, "r²SCAN against r²SCAN+rVV10": {"on_each_member's_sign": {"agree": 3, "disagree": 0}, "on_each_pair's_order": {"agree": 0, "disagree": 0, "too_close_to_tell": 3}, "mean_difference": 0.0483, "mean_absolute_difference_as_percent_of_the_mean_size": 5.7, "mean_absolute_difference_in_changes_between_members_as_percent_of_their_mean_size": null}, "PBEsol against r²SCAN+rVV10": {"on_each_member's_sign": {"agree": 3, "disagree": 0}, "on_each_pair's_order": {"agree": 0, "disagree": 0, "too_close_to_tell": 3}, "mean_difference": -0.0513, "mean_absolute_difference_as_percent_of_the_mean_size": 6.1, "mean_absolute_difference_in_changes_between_members_as_percent_of_their_mean_size": null}, "LDA against r²SCAN+rVV10": {"on_each_member's_sign": {"agree": 3, "disagree": 0}, "on_each_pair's_order": {"agree": 0, "disagree": 0, "too_close_to_tell": 3}, "mean_difference": -0.617, "mean_absolute_difference_as_percent_of_the_mean_size": 72.9, "mean_absolute_difference_in_changes_between_members_as_percent_of_their_mean_size": null}, "one-shot HSE06 against r²SCAN+rVV10": {"on_each_member's_sign": {"agree": 3, "disagree": 0}, "on_each_pair's_order": {"agree": 0, "disagree": 0, "too_close_to_tell": 3}, "mean_difference": 0.254, "mean_absolute_difference_as_percent_of_the_mean_size": 30.1, "mean_absolute_difference_in_changes_between_members_as_percent_of_their_mean_size": null}}}, {"quantity": "the film's energy over the compound's usual crystal, against free H2O at 0 K, in meV per cation", "methods_and_checks": ["Single points, in VASP unless another code is named, on r²SCAN+rVV10 structures that the learned potential PET-MAD searched, at 0 K with static nuclei. One-shot HSE06 is HSE06's energy and levels on r²SCAN+rVV10's orbitals, without self-consistency. r²SCAN+rVV10's adsorption energies of water, with no vibrations, against 10 heats measured on oxides' powders: 39% off on average (our mark is 25%), and 10 are too large in size; the changes between them are 59% off (mark 50%), and 26 of 33 go the right way. This missed our marks. r²SCAN+rVV10's adsorption energies of water and ammonia, with no vibrations, against 6 from thermal desorption off single faces of TiO2 and MgO: 24% off on average (our mark is 25%), and 5 are too large in size; the changes between them are 40% off (mark 50%), and 6 of 6 go the right way. This met our marks. r²SCAN+rVV10's surface energies with water, against 7 measured on powders: 62% off on average (our mark is 25%), and 0 are too large in size; the changes between them are 92% off (mark 50%), and 13 of 17 go the right way. This missed our marks. A search with twice the effort, from another seed, found a lower form, by over 0.02 J/m², in 3 of 34 films with an ending or moved ions that keep their phase. The largest gain was 0.09 J/m², or 8% of their mean surface energy. The records give the forms so found, but a film with no such start may have missed as much."], "members": [{"member": "HfO2", "note": "Some of its molecules are on no cation, and its levels depend on how those are turned, so they aren't compared.", "r²SCAN+rVV10": -245.7, "r²SCAN": -234.1, "PBEsol": -262.0, "LDA": -422.2, "one-shot HSE06": -175.7}, {"member": "ZrO2", "note": "Some of its molecules are on no cation, and its levels depend on how those are turned, so they aren't compared.", "r²SCAN+rVV10": -250.6, "r²SCAN": -233.8, "PBEsol": -264.0, "LDA": -435.4, "one-shot HSE06": -171.5}, {"member": "Hf0.5Zr0.5O2", "note": "Some of its molecules are on no cation, and its levels depend on how those are turned, so they aren't compared.", "r²SCAN+rVV10": -247.5, "r²SCAN": -233.4, "PBEsol": -263.0, "LDA": -429.2, "one-shot HSE06": -172.9}], "agreement": {"margin": 3.0, "all methods": {"on_each_member's_sign": {"agree": 3, "disagree": 0}, "on_each_pair's_order": {"agree": 0, "disagree": 1, "too_close_to_tell": 2}}, "r²SCAN against r²SCAN+rVV10": {"on_each_member's_sign": {"agree": 3, "disagree": 0}, "on_each_pair's_order": {"agree": 0, "disagree": 0, "too_close_to_tell": 3}, "mean_difference": 14.2, "mean_absolute_difference_as_percent_of_the_mean_size": 5.7, "mean_absolute_difference_in_changes_between_members_as_percent_of_their_mean_size": 106.1}, "PBEsol against r²SCAN+rVV10": {"on_each_member's_sign": {"agree": 3, "disagree": 0}, "on_each_pair's_order": {"agree": 0, "disagree": 0, "too_close_to_tell": 3}, "mean_difference": -15.1, "mean_absolute_difference_as_percent_of_the_mean_size": 6.1, "mean_absolute_difference_in_changes_between_members_as_percent_of_their_mean_size": 59.2}, "LDA against r²SCAN+rVV10": {"on_each_member's_sign": {"agree": 3, "disagree": 0}, "on_each_pair's_order": {"agree": 2, "disagree": 0, "too_close_to_tell": 1}, "mean_difference": -181.0, "mean_absolute_difference_as_percent_of_the_mean_size": 73.0, "mean_absolute_difference_in_changes_between_members_as_percent_of_their_mean_size": 169.4}, "one-shot HSE06 against r²SCAN+rVV10": {"on_each_member's_sign": {"agree": 3, "disagree": 0}, "on_each_pair's_order": {"agree": 0, "disagree": 1, "too_close_to_tell": 2}, "mean_difference": 74.6, "mean_absolute_difference_as_percent_of_the_mean_size": 30.1, "mean_absolute_difference_in_changes_between_members_as_percent_of_their_mean_size": 185.7}}}, {"quantity": "the energy of the change from the bare film, against free H2O at 0 K, in eV for each (H2O taken up)", "methods_and_checks": ["Single points, in VASP unless another code is named, on r²SCAN+rVV10 structures that the learned potential PET-MAD searched, at 0 K with static nuclei. One-shot HSE06 is HSE06's energy and levels on r²SCAN+rVV10's orbitals, without self-consistency. r²SCAN+rVV10's adsorption energies of water, with no vibrations, against 10 heats measured on oxides' powders: 39% off on average (our mark is 25%), and 10 are too large in size; the changes between them are 59% off (mark 50%), and 26 of 33 go the right way. This missed our marks. r²SCAN+rVV10's adsorption energies of water and ammonia, with no vibrations, against 6 from thermal desorption off single faces of TiO2 and MgO: 24% off on average (our mark is 25%), and 5 are too large in size; the changes between them are 40% off (mark 50%), and 6 of 6 go the right way. This met our marks. r²SCAN+rVV10's surface energies with water, against 7 measured on powders: 62% off on average (our mark is 25%), and 0 are too large in size; the changes between them are 92% off (mark 50%), and 13 of 17 go the right way. This missed our marks. A search with twice the effort, from another seed, found a lower form, by over 0.02 J/m², in 3 of 34 films with an ending or moved ions that keep their phase. The largest gain was 0.09 J/m², or 8% of their mean surface energy. The records give the forms so found, but a film with no such start may have missed as much."], "members": [{"member": "HfO2", "note": "Some of its molecules are on no cation, and its levels depend on how those are turned, so they aren't compared.", "r²SCAN+rVV10": -1.316, "r²SCAN": -1.19, "PBEsol": -1.18, "LDA": -1.528, "one-shot HSE06": -1.032}, {"member": "ZrO2", "note": "Some of its molecules are on no cation, and its levels depend on how those are turned, so they aren't compared.", "r²SCAN+rVV10": -1.254, "r²SCAN": -1.127, "PBEsol": -1.128, "LDA": -1.496, "one-shot HSE06": -0.978}, {"member": "Hf0.5Zr0.5O2", "note": "Some of its molecules are on no cation, and its levels depend on how those are turned, so they aren't compared.", "r²SCAN+rVV10": -1.282, "r²SCAN": -1.155, "PBEsol": -1.152, "LDA": -1.511, "one-shot HSE06": -1.003}], "agreement": {"margin": 0.03, "all methods": {"on_each_member's_sign": {"agree": 3, "disagree": 0}, "on_each_pair's_order": {"agree": 1, "disagree": 0, "too_close_to_tell": 2}}, "r²SCAN against r²SCAN+rVV10": {"on_each_member's_sign": {"agree": 3, "disagree": 0}, "on_each_pair's_order": {"agree": 2, "disagree": 0, "too_close_to_tell": 1}, "mean_difference": 0.127, "mean_absolute_difference_as_percent_of_the_mean_size": 9.9, "mean_absolute_difference_in_changes_between_members_as_percent_of_their_mean_size": 1.6}, "PBEsol against r²SCAN+rVV10": {"on_each_member's_sign": {"agree": 3, "disagree": 0}, "on_each_pair's_order": {"agree": 1, "disagree": 0, "too_close_to_tell": 2}, "mean_difference": 0.131, "mean_absolute_difference_as_percent_of_the_mean_size": 10.2, "mean_absolute_difference_in_changes_between_members_as_percent_of_their_mean_size": 16.1}, "LDA against r²SCAN+rVV10": {"on_each_member's_sign": {"agree": 3, "disagree": 0}, "on_each_pair's_order": {"agree": 1, "disagree": 0, "too_close_to_tell": 2}, "mean_difference": -0.228, "mean_absolute_difference_as_percent_of_the_mean_size": 17.7, "mean_absolute_difference_in_changes_between_members_as_percent_of_their_mean_size": 48.4}, "one-shot HSE06 against r²SCAN+rVV10": {"on_each_member's_sign": {"agree": 3, "disagree": 0}, "on_each_pair's_order": {"agree": 1, "disagree": 0, "too_close_to_tell": 2}, "mean_difference": 0.28, "mean_absolute_difference_as_percent_of_the_mean_size": 21.8, "mean_absolute_difference_in_changes_between_members_as_percent_of_their_mean_size": 12.9}}}, {"quantity": "the mean surface stress, in N/m", "methods_and_checks": ["Single points, in VASP unless another code is named, on r²SCAN+rVV10 structures that the learned potential PET-MAD searched, at 0 K with static nuclei. One-shot HSE06 is HSE06's energy and levels on r²SCAN+rVV10's orbitals, without self-consistency. It hasn't been checked against measurements. A search with twice the effort, from another seed, found a lower form, by over 0.02 J/m², in 3 of 34 films with an ending or moved ions that keep their phase. The largest gain was 0.09 J/m², or 8% of their mean surface energy. The records give the forms so found, but a film with no such start may have missed as much."], "members": [{"member": "HfO2", "note": "Some of its molecules are on no cation, and its levels depend on how those are turned, so they aren't compared.", "r²SCAN+rVV10": -0.22}, {"member": "ZrO2", "note": "Some of its molecules are on no cation, and its levels depend on how those are turned, so they aren't compared.", "r²SCAN+rVV10": -0.77}, {"member": "Hf0.5Zr0.5O2", "note": "Some of its molecules are on no cation, and its levels depend on how those are turned, so they aren't compared.", "r²SCAN+rVV10": -0.56}]}]}